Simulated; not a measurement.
{"formula": "HgSe", "space_group": "F-43m", "property": "sound speeds, the Debye temperature, and rough estimates of the thermal conductivity", "method": {"name": "Christoffel's equation for sound, starting from the crystal as relaxed in r²SCAN+D4", "program": "dft", "run_in": "r²SCAN+D4", "by_quantity": ["Debye temperature, longitudinal speed of sound, transverse speed of sound: r²SCAN+D4, from the elastic constants"], "in_general": "The elastic constants, from strained cells in the ground state's own method, give the speeds and the Debye temperature. Cahill's model gives the conductivity of a glass, and Slack's formula a rough one for the crystal, with no scattering calculated and the anharmonicity guessed from Poisson's ratio. In our test on 51 measured crystals, with r²SCAN's elastic constants, Slack's was typically off by a factor of 2.6, either way. The ground state's own program gives the stresses. Our own scripts fit the elastic constants to them, and apply the published formulas."}, "structure": {"cell": {"a": 6.159}, "sites": [["Hg", "4a", 0, 0, 0], ["Se", "4c", 0.25, 0.25, 0.25]], "relaxed_in": "r²SCAN+D4", "starting_structure": "a measured one from the Crystallography Open Database"}, "values": {"longitudinal_sound_speed_of_a_polycrystal_in_km/s": 2.96, "shear_sound_speed_of_a_polycrystal_in_km/s": 1.29, "Debye_mean_of_the_sound_speeds_in_km/s": 1.43, "highest_sound_speed_in_any_direction_in_km/s": 3.16, "lowest_sound_speed_in_any_direction_in_km/s": 0.92, "acoustic_impedance_of_a_polycrystal_in_MRayl": 23.5, "Debye_temperature_from_the_elastic_constants_in_K": 139, "least_lattice_thermal_conductivity_at_300_K_by_Cahill's_model_in_W/(m_K)": 0.32, "lattice_thermal_conductivity_at_300_K_by_Slack's_formula_in_W/(m_K)": null}, "notes_on_the_results": {"notes": ["Sound, from the elastic constants by the DFT code's r²SCAN+D4: in a polycrystal 2.96 km/s lengthwise and 1.29 in shear, from a bulk modulus of 51.9 GPa, a shear modulus of 13.2 GPa and a density of 7.95 g/cm³. Its acoustic impedance is 23.5 MRayl.", "The three waves' speeds in km/s are 2.77, 1.62 and 1.62 along a. Over all directions they range from 0.92 to 3.16.", "Debye temperature: 139 K, from a mean speed of 1.43 km/s, which is over the single crystal's directions and weights the slowest waves most.", "Cahill's model gives 0.32 W/(m K) at 300 K for the conductivity that its lattice would have as a glass, which is roughly the least that it could have.", "In r²SCAN+D4 it is a metal, whose electrons carry and scatter heat, so Slack's estimate is left out.", "A scan of these strained cells with the program dftd4 found no sharp step in D4."]}, "run_times": {"this_calculation": ["r²SCAN+D4 relaxation in a fixed cell for the elastic constants, 2 runs (2 atoms, 19×19×19 k-mesh, 3 steps): 40 to 45 s each on 16 vCPUs (Intel Xeon).", "r²SCAN+D4 relaxation in a fixed cell for the elastic constants (2 atoms, 19×19×19 k-mesh, 1 step): 16 s on 4 vCPUs (Intel Xeon).", "dftd4, D4 dispersion coefficients under strain (2 atoms): 1 s on 4 vCPUs (AMD EPYC).", "Together these used 24 vCPU-minutes."]}}